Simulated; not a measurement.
{"formula": "V2PdPt3", "space_group": "Pmm2", "property": "altermagnetism and spin splitting", "method": {"name": "r²SCAN", "program": "dft", "known_error": "Its classing of a given order agreed with a second analysis for all 137 antiferromagnets in our tests, so it is as sure as the calculated order and structure."}, "notes": ["In the calculated order, spins are opposed in all of the V1–V1 pairs at 2.73 Å and in all of the V2–V2 pairs at 2.73 Å. An element's sites are numbered as they come in the structure. The real crystal's pattern can be another.", "The values leave out spin–orbit coupling.", "The remaining notes are on the crystal's structure and ground state.", "r²SCAN can give a metal moments that are too large, or that the real one lacks, and can choose the wrong order."], "structure": {"cell": {"a": 2.731, "b": 3.822, "c": 8.335}, "sites": [["V", "1a", 0, 0, 0], ["V", "1d", 0.5, 0.5, 0.4995], ["Pd", "1a", 0, 0, 0.6648], ["Pt", "1a", 0, 0, 0.3422], ["Pt", "1d", 0.5, 0.5, 0.1624], ["Pt", "1d", 0.5, 0.5, 0.836]], "relaxed_in": "r²SCAN", "starting_structure": "a calculated one from the Open Quantum Materials Database"}, "values": {"is_altermagnet": false, "largest_spin_moment_within_a_sphere_μB": 1.22}, "ground_state": {"method": "r²SCAN", "program": "dft", "energy_above_hull_meV_per_atom": 5, "magnetic_order": "antiferromagnetic"}, "notes_on_the_results": {"notes": ["It isn't an altermagnet, since a translation takes one spin's atoms to the other's, which makes the two spins' bands the same at every k-point. None of the orders that were searched is one."]}}